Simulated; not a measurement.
{"formula": "BiTeI", "space_group": "P3m1", "property": "relaxed structure and ground state", "method": {"name": "PBEsol", "program": "VASP 6.6.1", "in_general": "The crystal is relaxed with density functional theory in VASP, a plane-wave PAW code, using PBEsol, a GGA functional, with spin. DFT starts from a learned potential's guess (PET-MAD or PET-OMat) where that lies near the starting structure, and from the starting structure too where the guess goes far. A few collinear magnetic orders are tried wherever a moment survives, and the relaxation keeps the starting symmetry unless such an order lowers it. All this is at 0 K, for perfectly ordered crystals, without zero-point energy, spin–orbit coupling, a Hubbard U or long-range dispersion forces. VASP gives the energies, forces and stresses, and our own optimiser moves the atoms and the cell, with the stress corrected for the finite cutoff.", "caveats": ["Spin–orbit coupling, which is left out, may narrow or close this gap. In our tests on 266 insulators with bismuth, pooled over methods from PBE and r²SCAN to hybrids and G₀W₀, it took 0.45 eV off the gap in the median, and up to 1.7.", "It is sometimes given in P3, a subgroup of this structure's P3m1."]}, "values": {"volume_Å3_per_atom": 37.34, "density_g_per_cm3": 6.87, "formation_energy_eV_per_atom": -0.338, "band_gap_eV": 1.11, "least_direct_gap_eV": 1.15, "magnetic_order": "none"}, "structure": {"cell": {"a": 4.338, "c": 6.874}, "sites": [["Bi", "1a", 0, 0, 0], ["Te", "1b", "1/3", "2/3", 0.2482], ["I", "1c", "2/3", "1/3", 0.6974]], "relaxed_in": "PBEsol", "starting_structure": "a calculated one from the Materials Project", "before_relaxation": {"space_group": "P3m1", "cell": {"a": 4.396, "c": 7.223}, "sites": [["Bi", "1a", 0, 0, 0], ["Te", "1b", "1/3", "2/3", 0.2345], ["I", "1c", "2/3", "1/3", 0.7102]]}}, "notes_on_the_results": {"notes": ["Relaxed BiTeI: space group P3m1, 3 atoms in the primitive cell, 37.34 Å³ per atom, 6.87 g/cm³", "Neighbours: Bi has 3 Te at 3.03 Å and 3 I at 3.26 Å [BiTe₃I₃ octahedron, angles 84 to 92°]. Te has 3 Bi at 3.03 Å. I has 3 Bi at 3.26 Å.", "The strongest bonds, judged by their lengths, form layers, and the shortest contact between those is Te–I at 3.98 Å.", "Formation energy: −0.338 eV per atom, from rhombohedral Bi (space group R-3m), trigonal Te (space group P3_121) and solid I₂ (space group Cmce).", "Magnetism: no moments survive from a start with parallel spins.", "Band gap (PBEsol): 1.11 eV, indirect, from a point near k = (0.04, 0.02, 0.49) to A. At their nearest, the two edges' k-points lie 0.08 Å⁻¹ apart. The least direct gap is 1.15 eV, at A. Spin–orbit coupling, which is left out, may narrow or close this gap. In our tests on 266 insulators with bismuth, pooled over methods from PBE and r²SCAN to hybrids and G₀W₀, it took 0.45 eV off the gap in the median, and up to 1.7. Here k is in the reciprocal axes of the conventional cell."]}, "run_times": {"this_calculation": ["VASP, PBEsol single point (3 atoms, 75 k-points, spin-polarised, light settings): 16 s on 16 vCPUs (Intel Xeon).", "The learned potential PET-OMat, finite-difference Hessian to precondition DFT's relaxation, 2 runs (3 atoms): 7 to 8 s each on 4 vCPUs (AMD EPYC).", "VASP, PBEsol relaxation, 2 runs (3 atoms): 45 s (75 k-points, 5 steps) and 66 s (240 k-points, 4 steps) on 16 vCPUs (AMD EPYC).", "VASP, PBEsol single point with band energies, 5 runs (3 atoms, 108 k-points): from 14 s (bands at 10 k-points) to 48 s (bands at 139 k-points) on 16 vCPUs, summing to 1.8 min.", "Together these used 64 vCPU-minutes."]}}